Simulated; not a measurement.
{"formula": "Sb2Te2O7", "space_group": "C2/m", "property": "band gap under pressure", "method": {"name": "r²SCAN+rVV10, from cells of slightly less and more volume with the shape and atoms relaxed, at 0 K", "program": "dft", "known_error": "In our tests of r²SCAN on nine mostly stiff crystals without moments, the gap's dE/d ln V was on average 1.0 eV from the measured one and its dE/dP 7 meV per GPa, though a soft crystal's error per GPa can be many times that."}, "notes": ["Its molecules, chains or layers are only weakly bound to one another, so the modulus, and any slope per GPa, is rough.", "The slopes leave out spin–orbit coupling, which can change them.", "The remaining notes are on the crystal's structure and ground state.", "The gap in r²SCAN+rVV10 is typically 20 to 30% too narrow, by our tests."], "caution": "Some of these results are doubtful; see the notes after them.", "values": {"gap_slope_with_pressure_meV_per_GPa": -20.7, "gap_slope_with_log_volume_eV": 0.67, "least_direct_gap_slope_with_log_volume_eV": 0.82, "hydrostatic_bulk_modulus_GPa": 32.5}, "structure": {"cell": {"a": 8.134, "b": 7.549, "c": 5.798, "beta": 100.29}, "sites": [["Sb", "4g", 0, 0.2847, 0], ["Te", "4i", 0.2443, 0, 0.5604], ["O", "2c", 0, 0, 0.5], ["O", "4i", 0.4768, 0, 0.2106], ["O", "8j", 0.2476, 0.1914, 0.7713]], "relaxed_in": "r²SCAN+rVV10", "starting_structure": "a calculated one from the Alexandria database"}, "ground_state": {"method": "r²SCAN+rVV10", "program": "dft", "energy_above_hull_meV_per_atom": 124, "band_gap_eV": 2.77, "band_gap_with_spin_orbit_eV": 2.71, "magnetic_order": "none"}, "notes_on_the_results": {"notes": ["With 2% less and more volume (steps of 0.02 in ln V), and the shape and atoms relaxed, the pressure changes by +0.70 and −0.60 GPa, which is a bulk modulus of 32.5 GPa. Each 1% of volume changes a by 0.15%, b by 0.45% and c by 0.44%, and the angles too.", "The r²SCAN+rVV10 gap changes by −16 meV when squeezed and by +11 meV when stretched, so dE/d ln V is 0.67 eV and dE/dP is −20.7 meV per GPa.", "The least direct gap changes by −19 meV when squeezed and by +14 meV when stretched, so its dE/d ln V is 0.82 eV and its dE/dP is −25.3 meV per GPa.", "Its elastic constants didn't settle whether the structure is mechanically stable, and these results are for it with its symmetry kept.", "A slope of under 1 eV in the volume is within the method's error, so even its sign is unsure."]}, "run_times": {"this_property": ["r²SCAN+rVV10 relaxation in a fixed cell, 9 runs (11 atoms, 240 k-points): from 7 s (1 step) to 22 s (6 steps) on 16 vCPUs (AMD EPYC), summing to 2.1 min.", "r²SCAN+rVV10 single point with band energies, 3 runs (11 atoms, 54 k-points, bands at 68 k-points): 5 to 7 s each on 16 vCPUs (AMD EPYC), summing to 18 s.", "Together these used 38 vCPU-minutes."]}}